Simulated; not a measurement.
{"formula": "ZnInGaO4", "space_group": "Cmcm", "property": "point defect", "of": {"defect": "N on O's site", "site": ["O", "8g", 0.2389, 0.5086, 0.25]}, "method": {"name": "r²SCAN supercell at one k-point, searched from several starting structures in PBEsol, corrected for its size, and set against HSE06's band edges", "program": "VASP 6.6.1, with our DFT code for the band edges and the permittivity, and pydefect 0.10.1 for the correction", "known_error": "Twenty-four acceptors' levels were 0.26 eV from measured ones on average, and mostly too deep; formation energies were 0.5 eV off for Schottky and Frenkel pairs, nearly all in halides, and a like calculation of neutral oxygen vacancies was 0.8 eV off."}, "notes": ["Charges from +1 to −1 were calculated, in a supercell of 84 atoms whose images lie 9.8 Å apart. There, at one mean-value k-point, away from Γ, VASP relaxed nine defect structures with PBEsol, and then, with r²SCAN, the best at each charge that the defect held. A relaxation stops, often at its first step in the second functional, once it is predicted to gain under 4 meV more in the first or 8 meV in the second, and that gain is counted. One that runs out of steps may have up to 50 meV left. The size correction (after Kumagai and Oba) uses a static permittivity of 9 to 23 by axis. Of two sites it is on the one that is lowest at a charge of −1, by 0.43 eV in PBEsol. Its other charges were started only there, and on another site its levels may differ.", "The remaining notes are on the crystal's structure and ground state.", "The gap of an oxide of Zn, Cd, In or tetravalent Sn in r²SCAN is often half the real one."], "caution": "Some of these results are doubtful; see the notes after them.", "structure": {"cell": {"a": 5.797, "b": 8.96, "c": 6.419}, "sites": [["Zn", "4c", 0, 0.3383, 0.25], ["In", "4a", 0, 0, 0], ["Ga", "4c", 0, 0.6536, 0.25], ["O", "8f", 0, 0.2367, 0.5119], ["O", "8g", 0.2389, 0.5086, 0.25]], "relaxed_in": "r²SCAN", "starting_structure": "a calculated one from the Alexandria database"}, "values": {"host_band_gap_eV": 2.74, "stable_charges": [0, -1], "transition_levels": [{"charges": "0/-1", "above_valence_band_eV": 1.37, "below_conduction_band_eV": 1.37}], "formation_energy_with_fermi_level_at_valence_band_top_eV": {"+1": 3.73, "0": 2.9, "-1": 4.27}, "formation_energy_with_fermi_level_in_mid_gap_eV": 2.9, "growth_for_these_energies": {"favours_the_defect": "most", "chemical_potentials_from_elements_at_0_K_eV": {"N": -1.03, "O": -3.07}, "in_equilibrium_with": ["the phases into which the crystal would decompose, in its place", "N₂ gas at 1000 K and 1 bar", "solid ZnO from the Materials Project", "solid ZnGa₂O₄ from the Materials Project", "solid InO from Alexandria"]}, "unpaired_electrons": {"0": 1, "-1": 0}, "capture_of_a_carrier": {"charge_before": -1, "captures": "hole", "zero_phonon_line_eV": 1.37, "relaxation_energy_eV": 0.57, "mean_phonon_energy_meV": 34, "huang_rhys_factor": 16.7, "classical_barrier_to_nonradiative_capture_eV": 0.29, "emission_peak_if_radiative_eV": 0.81, "emission_width_at_300_K_eV": 0.43}}, "ground_state": {"method": "r²SCAN", "program": "our DFT code", "energy_above_hull_meV_per_atom": 62, "magnetic_order": "none"}, "notes_on_the_results": {"notes": ["Aligned by the mean electrostatic potential, HSE06's valence-band top lies 0.87 eV below r²SCAN's, and its conduction-band bottom 0.28 eV above r²SCAN's, whose gap is 1.59 eV with the supercell's settings. Unless it is said below, a deep level stays put while those edges move, so its depth changes by that edge's shift.", "At a charge of −1, it has 1 Ga at 1.87 Å, 1 Zn at 1.96 Å and 2 In at 2.14 Å, where O had 1 Ga at 1.90 Å, 1 Zn at 2.06 Å and 2 In at 2.21 Å. At a charge of 0, with one unpaired electron and 62% of the atoms' spin on one N, it has 1 Ga at 1.92 Å, 1 Zn at 2.01 Å and 2 In at 2.23 to 2.25 Å, where O had 1 Ga at 1.90 Å, 1 Zn at 2.06 Å and 2 In at 2.21 Å.", "These energies put the crystal 62 meV per atom above its competing phases of other formulas, so it is taken as level with them, which narrows the chemical potentials' range or fixes them.", "At a charge of −1 the defect can capture a hole from the valence-band top, which frees 1.37 eV. The atoms then move, by 2.2 amu^½ Å in mass-weighted distance, and give 0.57 eV to phonons, so the emission peaks at 0.81 eV. Of that relaxation, 0.27 eV is the correction for the cell's size, mostly for the ions' polarisation beyond it. The motion and its forces are only those within the cell. By the forces that set off that motion, the phonons' mean energy is 34 meV, and so the Huang–Rhys factor is 17. That makes the band 0.33 eV wide at half its height in the cold, and 0.43 eV at 300 K. The two states' parabolas cross 0.29 eV up, which is the classical barrier to capture without light. Any error in HSE06's gap passes into these energies. Stiff modes rule the phonons' mean energy, so the Huang–Rhys factor is a lower bound. The hole is taken from its band's edge, though by this method it first traps itself in this crystal, by 0.54 eV, which would lower the zero-phonon line by as much. In our tests in GaN, this method's emission peaks were 0.15 to 0.9 eV too low.", "N₂ and O₂ are taken as no richer than at 1000 K and 1 bar, and all else is at 0 K. No growth is in equilibrium with so unstable a crystal. Its own atoms' chemical potentials are on average 0.06 eV higher than those that are used, and one element's may be several times that, which would shift the formation energies, but not the levels.", "Only the nearest neighbours are listed, so longer bonds may be left out. HSE06 often makes so wide a gap too narrow, by a few tenths of an eV or, in the widest, by over 2 eV, so levels may lie further from one edge or both than is given, and one just inside the true gap may be missed. The edges' error also passes into the formation energies of charged states, and of those with a shallow or localised carrier.", "The remaining notes are on the crystal's structure and ground state.", "Another structure of this formula, one from the Materials Project in space group R3m, lies 40 meV per atom below the crystal."]}, "run_times": {"this_property": ["Our DFT code, r²SCAN single point (14 atoms, 60 k-points): 9 s on 4 vCPUs (AMD EPYC).", "Our DFT code, HSE06 single point (14 atoms, 64 k-points): 37 s on 16 vCPUs (AMD EPYC).", "Our DFT code, r²SCAN single point with band energies (14 atoms, 180 k-points, bands at 4 k-points): 11 s on 4 vCPUs (AMD EPYC).", "Our DFT code, r²SCAN DFPT Γ-point phonons, permittivity and Born charges with their ground state (14 atoms, 96 k-points, further k-points of its own for the field's response): 45 s on 16 vCPUs (AMD EPYC).", "pydefect, finite-size charge corrections, 9 runs: 2 to 4 s each on 4 vCPUs (AMD EPYC), summing to 28 s.", "Its runs, timed or not, include those on the perfect crystal, and any on an element, but not those behind its hull of competing phases."]}}